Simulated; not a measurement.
{"formula": "AgHg3Cl8", "space_group": "P-1", "property": "relaxed structure and formation energy", "method": {"name": "r²SCAN+rVV10", "program": "dft", "known_error": "On layered crystals in our tests, it missed measured formation enthalpies by 0.08 eV per atom and volumes by 1.9% on average. Its competing phases and elements may have used any of our builds. Put on one zero, their energies agreed within 0.13 meV per atom in nine of ten, but about one magnetic run in fifty ended in another state."}, "notes": ["The values with spin–orbit coupling rest on a further run, with no atom moved and the spins started along c. All the others leave it out.", "The hull is built from a list of measured and predicted phases of these elements, in the same method. Most of those were relaxed by a learned potential and then loosely by DFT, which in a few left the potential's cell as it was.", "In our tests the cohesive energies of 22 transition metals missed by 0.4 eV per atom on average, and a compound carries its elements' errors in proportion.", "A label such as Hg1 counts that element's sites, in the structure's order.", "The formation energy is relative to fcc Ag, solid Hg and Cl₂ molecules.", "Our list of phases has no other structure of this formula, so none was compared.", "Its gap is called direct or indirect in the zone of the magnetic cell, which is twice as large as the crystal's primitive cell and folds its bands.", "Without a U, the gap in r²SCAN+rVV10 of a compound with moments on an open d shell can be several times too narrow.", "r²SCAN+rVV10 can choose the wrong magnetic order, or give one to a crystal that really has none."], "values": {"formation_energy_eV_per_atom": -0.759, "energy_above_hull_meV_per_atom": 18, "cohesive_energy_eV_per_atom": 2.08, "band_gap_eV": 0.67, "gap_is_direct": false, "least_direct_gap_eV": 0.71, "density_g_per_cm3": 5.33, "volume_Å3_per_atom": 25.79, "magnetic_order": "antiferromagnetic", "kind_of_order_is_decided_in_this_method": true, "net_moment_μB_per_formula_unit": 0.0, "formation_energy_with_spin_orbit_eV_per_atom": -0.753, "band_gap_with_spin_orbit_eV": 0.66, "dimensions_of_bonding": 2, "is_polar": false, "nearest_neighbours_Å": {"Hg–Cl": 2.36, "Ag–Cl": 2.47}, "neighbours": {"Ag": "6 Cl (2 at 2.47, 2 at 2.48 and 2 at 3.03 Å) [AgCl₆ octahedron, uneven bonds, angles 86 to 94°]", "Hg1": "6 Cl (2 at 2.61, 2 at 2.68 and 2 at 2.82 Å) [HgCl₆ octahedron, angles 81 to 99°]", "Hg2 and Hg3": "6 Cl (2 at 2.36 to 2.39 and 4 at 2.90 to 3.01 Å, the nearest two 180° apart)", "Cl1": "1 Ag at 2.47 Å and 2 Hg at 2.68 and 2.98 Å", "Cl2": "1 Ag at 2.48 Å and 2 Hg at 2.61 and 3.01 Å", "Cl3": "3 Hg (1 at 2.39, 1 at 2.82 and 1 at 2.96 Å)", "Cl4": "2 Hg at 2.36 and 2.90 Å and 1 Ag at 3.03 Å"}, "shortest_distances_of_other_pairs_Å": {"Ag–Hg": 3.79, "Hg–Hg": 3.79}, "lowest_mixture_of_other_formulas": [{"formula": "HgCl2", "space_group": "Pnma", "share_of_atoms": 0.75, "formation_energy_eV_per_atom": -0.845, "structure_is_from": "the Materials Project"}, {"formula": "Ag3Cl5", "space_group": "C2/m", "share_of_atoms": 0.222, "formation_energy_eV_per_atom": -0.621, "structure_is_by_analogy": true}, {"formula": "Cl2", "space_group": "Cmce", "share_of_atoms": 0.028, "formation_energy_eV_per_atom": -0.207, "structure_is_from": "the Materials Project"}], "energy_above_that_mixture_meV_per_atom": 18}, "structure": {"cell": {"a": 7.09, "b": 7.588, "c": 7.389, "alpha": 119.84, "beta": 109.33, "gamma": 95.06}, "sites": [["Ag", "1a", 0, 0, 0], ["Hg", "1c", 0, 0.5, 0], ["Hg", "1f", 0.5, 0, 0.5], ["Hg", "1h", 0.5, 0.5, 0.5], ["Cl", "2i", 0.2434, 0.785, -0.0073], ["Cl", "2i", 0.2337, 0.2498, -0.0152], ["Cl", "2i", 0.2297, 0.7737, 0.4856], ["Cl", "2i", 0.2542, 0.2894, 0.5213]], "relaxed_in": "r²SCAN+rVV10", "before_relaxation": {"source": "a calculated one from the Alexandria database", "space_group": "P-1", "cell": {"a": 7.579, "b": 7.722, "c": 7.936, "alpha": 115.95, "beta": 109.68, "gamma": 98.79}, "sites": [["Ag", "1a", 0, 0, 0], ["Hg", "1c", 0, 0.5, 0], ["Hg", "1f", 0.5, 0, 0.5], ["Hg", "1h", 0.5, 0.5, 0.5], ["Cl", "2i", 0.2261, 0.7922, 0.0016], ["Cl", "2i", 0.2321, 0.2663, 0.0038], ["Cl", "2i", 0.2345, 0.7631, 0.4712], ["Cl", "2i", 0.2575, 0.2764, 0.5072]]}}, "notes_on_the_results": {"notes": ["DFT reaches this structure both by itself and after a learned potential has taken the relaxation's first steps. No distortion of lower symmetry was looked for, except any that an order of spins or orbitals brings, so the crystal may be unstable against one.", "Through its 6 Cl, Ag shares edges with 6 Hg. Through its 6 Cl, each Hg shares edges with 2 Ag and 4 Hg.", "The strongest bonds, judged by their lengths, form layers and separate HgCl₂ groups, and the shortest contact between those is Hg–Cl at 2.90 Å."]}, "run_times": {"relaxation_and_ground_state": ["The learned potential PET-MAD, first guess at the structure, which DFT may not use (12 atoms): 12 s on 4 vCPUs (Intel Xeon).", "r²SCAN+rVV10 single point, 4 runs (12 atoms, spin-polarised): from 5 s (3×3×3 k-mesh) to 31 s (192 k-points) on 16 vCPUs, summing to 87 s.", "r²SCAN+rVV10 relaxation, 4 runs (spin-polarised): from 10 s (12 atoms, 3×3×3 k-mesh, 7 steps) to 79 s (24 atoms, 75 k-points, 7 steps) on 16 vCPUs, summing to 2.5 min.", "r²SCAN+rVV10 relaxation, 2 runs (12 atoms, spin-polarised, 2 steps): 3 s (36 k-points) and 4 s (150 k-points) on one H100 GPU.", "r²SCAN+rVV10 single point, 16 runs (light settings): from 8 s (12 atoms, 80 k-points, spin-polarised) to 32 s (24 atoms, 30 k-points, spin-polarised) on 16 vCPUs, summing to 3.8 min.", "r²SCAN+rVV10 single point with band energies (24 atoms, 75 k-points, bands at 156 k-points, spin-polarised): 58 s on 16 vCPUs (AMD EPYC).", "r²SCAN+rVV10 single point with band energies (24 atoms, 75 k-points, bands at 53 k-points, spin-polarised): 4 s on one H100 GPU.", "r²SCAN+rVV10 single point with band energies (24 atoms, 24 k-points, bands at 12 k-points, spin-polarised): 30 s on 16 vCPUs (Intel Xeon).", "r²SCAN+rVV10+SOC single point with band energies (24 atoms, 24 k-points, bands at 12 k-points): 3.7 min on 16 vCPUs (AMD EPYC).", "Together these used 3.4 vCPU-hours and 11 s of an H100."]}}